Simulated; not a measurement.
{"material": "amorphous Al₀.₇Sm₀.₃O₁.₅ on GaN", "family": "amorphous insulators on GaN and silicon carbide", "design": {"channel": "GaN", "host": "Al", "guest": "Sm", "share": 0.3, "nitrogen": 0}, "what": "one cell of amorphous Al₀.₇Sm₀.₃O₁.₅", "formula": "Al32Sm14O69", "method": "Quenched from the melt with the learned potential PET-MAD, which also gave the vibrations, and relaxed with its cell in r²SCAN (our DFT code). The gap with vibrations is from one snapshot, so its difference from the gap at rest is noisy. A gap is at Γ. It passes over one filled level for every 20 anions, and up to as many empty ones that are spread over fewer than ten atoms. Our DFT code is version 0.2.0, and VASP is version 6.6.1, in our patched build r10. PET-MAD gives forces in two ways, as the gradient of its energy and by a quicker direct prediction, which needn't agree with it. This cell was quenched with the gradient, and the glasses in the method's own check against measurements with the direct forces. The optical permittivity is from r²SCAN in VASP.", "check_against_measurements": {"summary": "Barriers for holes were compared with 18 photoemission values from three groups, mostly of simple oxides on GaN. A change of insulator within one group's values was 0.63 eV off, against 1.03 eV for predicting no change, but among the metal oxides alone it was hardly better than predicting no change. Barriers for electrons failed the same check (1.6 eV off, no better than no change), and oxynitrides, the interface's own dipole and the other properties are unchecked.", "properties": {"barrier for holes": {"bar": "missed, with an error in a change of 0.63 eV, where 0.5 was allowed and predicting no change gives 1.03", "least_change_taken_as_resolved": "0.65 eV"}}, "failed": {"barrier for electrons": "an error in a change of 1.63 eV, against a bar of 0.50 and 1.60 for predicting no change"}}, "known_limit": "Against 12 measured cases on GaN and SiC, ten of this method's conduction edges were within about 0.8 eV, as often high as low. MgO's was about 3 eV too low, and that of an oxide of Al and Ti 1.5 eV too high. So a change in the barrier for electrons between insulators was no better than predicting none. Where our DFT code holds a lanthanide's 4f shell in the core, it uses pslibrary's PAW files with an added f projector. That projector was set by agreement with VASP, so a repeat in VASP isn't wholly independent.", "caveats": ["The learned potential treated Sm as Y. DFT has Sm with its 4f shell in the core, so the edges leave out any 4f levels.", "By our own rule, a cell is partly crystallised if its cations' strongest Bragg peak is over half a perfect crystal's. Glassy ones have 0.15 to 0.4 of it, and some lie between.", "The hybrid's gaps of these glasses can miss those of real films by about 2 eV either way. Silica's is 9.9 eV against a measured 8.9 (Afanas'ev and Stesmans, 2000), and MgO's barriers on GaN are 2.3 eV for holes and 0.1 for electrons, against a measured 1.2 and 2.8 (Supardan and colleagues, 2019)."], "quench_ps": 13.8, "partly_crystallised": false, "density_g_cm3": 4.854, "optical_permittivity_zz": 3.237, "gap_ev": {"r2scan": 4.614, "hse06": 5.63, "dielectric_dependent_pbe0": 6.944, "dielectric_dependent_pbe0_with_vibrations": 6.558}, "cations": {"Al": {"anions_around": 4.594, "median_bond_angstrom": 1.819}, "Sm": {"anions_around": 7.0, "median_bond_angstrom": 2.393}}, "largest_force_left_ev_angstrom": 0.026, "structure_from_learned_potential": {"lattice_angstrom": [[11.109, 0.0, 0.0], [0.0, 11.109, 0.0], [0.0, 0.0, 11.109]], "sites_fractional": [["O", 0.3074, 0.9955, 0.4424], ["O", 0.3461, 0.325, 0.7934], ["O", 0.9403, 0.8607, 0.9844], ["O", 0.0082, 0.0397, 0.1551], ["Al", 0.8861, 0.705, 0.9678], ["O", 0.66, 0.6813, 0.2561], ["O", 0.1643, 0.4347, 0.0305], ["Al", 0.012, 0.7689, 0.3679], ["Sm", 0.6049, 0.4268, 0.547], ["Al", 0.9917, 0.433, 0.0702], ["O", 0.4167, 0.4724, 0.5984], ["Al", 0.0338, 0.8502, 0.6195], ["Al", 0.5075, 0.7391, 0.3067], ["O", 0.7395, 0.7295, 0.0053], ["Al", 0.2075, 0.3319, 0.1406], ["O", 0.1682, 0.6933, 0.3604], ["Al", 0.5596, 0.0221, 0.9031], ["Sm", 0.9105, 0.1616, 0.2877], ["Al", 0.4068, 0.1262, 0.0727], ["Al", 0.621, 0.1064, 0.4508], ["O", 0.0804, 0.2434, 0.659], ["O", 0.7421, 0.1998, 0.1852], ["O", 0.7314, 0.4897, 0.363], ["O", 0.8683, 0.8417, 0.4015], ["Al", 0.2464, 0.8238, 0.4268], ["Al", 0.0476, 0.8971, 0.1018], ["O", 0.0572, 0.2667, 0.1495], ["O", 0.7089, 0.0382, 0.5972], ["O", 0.8449, 0.4185, 0.1513], ["O", 0.4958, 0.8798, 0.9167], ["O", 0.9485, 0.4767, 0.6575], ["Al", 0.8331, 0.5676, 0.7282], ["O", 0.0938, 0.877, 0.4674], ["Sm", 0.1427, 0.6256, 0.1767], ["Sm", 0.3279, 0.5548, 0.4453], ["O", 0.9129, 0.6765, 0.8151], ["Sm", 0.4193, 0.5268, 0.0705], ["Al", 0.3416, 0.7639, 0.6924], ["O", 0.9933, 0.6011, 0.0273], ["O", 0.5479, 0.8771, 0.2198], ["O", 0.5495, 0.7111, 0.4615], ["O", 0.2215, 0.5171, 0.7792], ["O", 0.1813, 0.8996, 0.0216], ["O", 0.2502, 0.4238, 0.2697], ["Al", 0.544, 0.8289, 0.5664], ["Sm", 0.3864, 0.2549, 0.3482], ["O", 0.3628, 0.8182, 0.3124], ["O", 0.5201, 0.6964, 0.0582], ["O", 0.1867, 0.2382, 0.3938], ["O", 0.4917, 0.4856, 0.8911], ["Sm", 0.1447, 0.3332, 0.8198], ["Sm", 0.9107, 0.2863, 0.5848], ["Al", 0.7481, 0.9258, 0.7064], ["Sm", 0.1239, 0.658, 0.8526], ["O", 0.9474, 0.3401, 0.3887], ["Sm", 0.5868, 0.6994, 0.8634], ["O", 0.6555, 0.8026, 0.6758], ["O", 0.534, 0.953, 0.4622], ["O", 0.7377, 0.5708, 0.6007], ["O", 0.7035, 0.2471, 0.5225], ["Al", 0.6544, 0.7855, 0.1273], ["Al", 0.8217, 0.9698, 0.9862], ["O", 0.7372, 0.9408, 0.1171], ["Al", 0.4061, 0.1837, 0.7783], ["O", 0.9481, 0.1005, 0.4764], ["O", 0.4324, 0.652, 0.7511], ["O", 0.7469, 0.0485, 0.3604], ["O", 0.9595, 0.3493, 0.931], ["O", 0.8123, 0.2163, 0.7449], ["O", 0.3552, 0.0163, 0.173], ["O", 0.8804, 0.8953, 0.6256], ["O", 0.7224, 0.5358, 0.8367], ["O", 0.5549, 0.118, 0.7712], ["Al", 0.6284, 0.4129, 0.8559], ["Al", 0.8419, 0.2504, 0.8938], ["Al", 0.0337, 0.567, 0.5527], ["Al", 0.4097, 0.0291, 0.5661], ["O", 0.5895, 0.4298, 0.1436], ["O", 0.0979, 0.972, 0.6898], ["Al", 0.8837, 0.468, 0.307], ["Sm", 0.1444, 0.099, 0.5405], ["O", 0.8861, 0.1185, 0.9726], ["Al", 0.3806, 0.4877, 0.7549], ["O", 0.0254, 0.7866, 0.2095], ["Al", 0.0309, 0.151, 0.0406], ["O", 0.6056, 0.3362, 0.7217], ["O", 0.5016, 0.4083, 0.3784], ["O", 0.4461, 0.5955, 0.2692], ["Al", 0.591, 0.5097, 0.2798], ["Sm", 0.2114, 0.9949, 0.8428], ["O", 0.5647, 0.0933, 0.0523], ["Al", 0.6539, 0.0614, 0.1938], ["O", 0.3492, 0.2617, 0.1313], ["O", 0.3129, 0.0987, 0.679], ["Sm", 0.3701, 0.8378, 0.0662], ["O", 0.3056, 0.7311, 0.5428], ["O", 0.2756, 0.6619, 0.0418], ["O", 0.0633, 0.6969, 0.6367], ["O", 0.7231, 0.969, 0.8589], ["Al", 0.6677, 0.1913, 0.6766], ["O", 0.2381, 0.8017, 0.801], ["O", 0.1374, 0.1602, 0.9294], ["O", 0.0321, 0.48, 0.2403], ["Al", 0.4329, 0.9695, 0.3099], ["Al", 0.8396, 0.9804, 0.4827], ["Al", 0.7131, 0.3373, 0.1131], ["O", 0.1446, 0.4758, 0.4884], ["O", 0.9432, 0.6135, 0.4185], ["O", 0.5312, 0.1114, 0.2996], ["Sm", 0.754, 0.6841, 0.4437], ["O", 0.7067, 0.3128, 0.9548], ["O", 0.4823, 0.1679, 0.5225], ["O", 0.4294, 0.8933, 0.6549], ["O", 0.3818, 0.0982, 0.9165], ["Al", 0.1139, 0.3814, 0.3637]]}, "structure_after_r2scan": {"lattice_angstrom": [[11.32, -0.12, -0.19], [-0.12, 11.144, -0.206], [-0.19, -0.206, 11.051]], "sites_fractional": [["O", 0.3071, 0.9953, 0.4397], ["O", 0.3535, 0.326, 0.8063], ["O", 0.929, 0.8623, 0.9945], ["O", 0.0172, 0.0435, 0.1578], ["Al", 0.8869, 0.702, 0.9759], ["O", 0.6456, 0.6797, 0.2565], ["O", 0.1721, 0.4366, 0.0424], ["Al", 0.0098, 0.7682, 0.3668], ["Sm", 0.6095, 0.4236, 0.5416], ["Al", 0.9891, 0.4358, 0.0809], ["O", 0.4125, 0.4524, 0.5926], ["Al", 0.0263, 0.8526, 0.6169], ["Al", 0.4939, 0.7338, 0.2958], ["O", 0.7444, 0.7177, 0.0197], ["Al", 0.2071, 0.3283, 0.1461], ["O", 0.16, 0.6952, 0.3717], ["Al", 0.5682, 0.021, 0.8995], ["Sm", 0.9079, 0.1679, 0.2875], ["Al", 0.4075, 0.1254, 0.0757], ["Al", 0.6186, 0.099, 0.4479], ["O", 0.0798, 0.238, 0.6717], ["O", 0.7333, 0.2041, 0.1897], ["O", 0.7298, 0.4949, 0.3586], ["O", 0.8695, 0.8422, 0.3911], ["Al", 0.2433, 0.8281, 0.4291], ["Al", 0.0444, 0.8975, 0.1051], ["O", 0.0545, 0.2754, 0.1586], ["O", 0.7051, 0.0367, 0.5932], ["O", 0.8445, 0.419, 0.1557], ["O", 0.5148, 0.8756, 0.9002], ["O", 0.963, 0.4837, 0.6677], ["Al", 0.8454, 0.5654, 0.7353], ["O", 0.0915, 0.8815, 0.4704], ["Sm", 0.1568, 0.6309, 0.1777], ["Sm", 0.3326, 0.5609, 0.4466], ["O", 0.9097, 0.6883, 0.8195], ["Sm", 0.4122, 0.515, 0.0476], ["Al", 0.3564, 0.7751, 0.6985], ["O", 0.9954, 0.5986, 0.0283], ["O", 0.5346, 0.8672, 0.2101], ["O", 0.5304, 0.6991, 0.454], ["O", 0.2389, 0.5252, 0.7894], ["O", 0.1635, 0.879, 0.0122], ["O", 0.2454, 0.418, 0.2826], ["Al", 0.5358, 0.8261, 0.5539], ["Sm", 0.3789, 0.254, 0.358], ["O", 0.3529, 0.8119, 0.3105], ["O", 0.5209, 0.6922, 0.0417], ["O", 0.1721, 0.2385, 0.397], ["O", 0.5109, 0.4922, 0.8722], ["Sm", 0.1488, 0.3447, 0.8319], ["Sm", 0.9106, 0.2873, 0.5919], ["Al", 0.7473, 0.9256, 0.6974], ["Sm", 0.1328, 0.6745, 0.858], ["O", 0.9454, 0.3508, 0.3931], ["Sm", 0.6042, 0.6919, 0.8525], ["O", 0.6604, 0.7998, 0.6475], ["O", 0.5285, 0.9459, 0.4508], ["O", 0.7475, 0.5669, 0.6086], ["O", 0.7037, 0.2417, 0.5186], ["Al", 0.6477, 0.7793, 0.126], ["Al", 0.8169, 0.9684, 0.9902], ["O", 0.726, 0.942, 0.1139], ["Al", 0.4093, 0.1833, 0.784], ["O", 0.941, 0.1011, 0.4768], ["O", 0.4404, 0.6518, 0.7327], ["O", 0.7388, 0.0426, 0.355], ["O", 0.96, 0.3447, 0.9412], ["O", 0.8085, 0.212, 0.749], ["O", 0.3519, 0.0111, 0.1643], ["O", 0.8752, 0.8946, 0.6159], ["O", 0.7457, 0.5212, 0.8432], ["O", 0.5562, 0.1203, 0.7765], ["Al", 0.6405, 0.4082, 0.8541], ["Al", 0.8405, 0.2472, 0.9], ["Al", 0.0367, 0.5723, 0.5557], ["Al", 0.411, 0.0291, 0.5664], ["O", 0.5894, 0.4299, 0.1342], ["O", 0.0879, 0.972, 0.6972], ["Al", 0.884, 0.4773, 0.3125], ["Sm", 0.1426, 0.0966, 0.5396], ["O", 0.8834, 0.1185, 0.9819], ["Al", 0.3876, 0.4862, 0.7482], ["O", 0.0299, 0.7891, 0.2114], ["Al", 0.0286, 0.1564, 0.0484], ["O", 0.6083, 0.3314, 0.7185], ["O", 0.5005, 0.4143, 0.3681], ["O", 0.4344, 0.59, 0.2488], ["Al", 0.5868, 0.5134, 0.2717], ["Sm", 0.2015, 0.0049, 0.8523], ["O", 0.561, 0.0914, 0.0522], ["Al", 0.6498, 0.0639, 0.1939], ["O", 0.3462, 0.2583, 0.138], ["O", 0.3159, 0.0991, 0.6768], ["Sm", 0.374, 0.8363, 0.0332], ["O", 0.3045, 0.7466, 0.5495], ["O", 0.2766, 0.6594, 0.0245], ["O", 0.0651, 0.7056, 0.6416], ["O", 0.7269, 0.966, 0.8534], ["Al", 0.6642, 0.1874, 0.6739], ["O", 0.2699, 0.8142, 0.8176], ["O", 0.1427, 0.1717, 0.9526], ["O", 0.0315, 0.4892, 0.2453], ["Al", 0.4286, 0.9623, 0.3012], ["Al", 0.8359, 0.9794, 0.4737], ["Al", 0.7112, 0.339, 0.1156], ["O", 0.1443, 0.4818, 0.4948], ["O", 0.9396, 0.6166, 0.4241], ["O", 0.5272, 0.1069, 0.2976], ["Sm", 0.7483, 0.6915, 0.4542], ["O", 0.7075, 0.3072, 0.9565], ["O", 0.4908, 0.1619, 0.5284], ["O", 0.4436, 0.901, 0.6548], ["O", 0.3808, 0.0976, 0.9172], ["Al", 0.1094, 0.3849, 0.367]]}, "run_times": ["r²SCAN and HSE06 on the channel's crystal in our DFT code (4 atoms): 11 s on 16 vCPUs (Intel Xeon).", "melt and quench of the insulator on the channel with PET-MAD, 10 runs (302 atoms): 640 to 1,738 s each on 16 vCPUs (AMD EPYC, Intel Xeon).", "r²SCAN relaxation of the stack in our DFT code, 10 runs (392 atoms): 414 to 1,351 s each on 16 vCPUs (Intel Xeon).", "melt, quench and vibrations of the glass with PET-MAD, on its energy's gradient, 6 runs (115 atoms): 4,129 to 4,262 s each on 4 vCPUs (AMD EPYC).", "r²SCAN relaxation of the glass in our DFT code, 6 runs (115 atoms): 127 to 180 s each on 16 vCPUs (AMD EPYC, Intel Xeon).", "levels of the glass in our DFT code, once with HSE06 and twice with dielectric-dependent PBE0, 6 runs (115 atoms): 174 to 303 s each on 16 vCPUs (AMD EPYC, Intel Xeon)."]}